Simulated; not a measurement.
{"formula": "Hf4GaSi", "space_group": "P4/mcc", "property": "electric field gradients and quadrupole couplings", "method": {"name": "r²SCAN", "program": "dft", "known_error": "In our tests on 74 crystals, 83 quadrupole couplings of various elements lay typically 10% from the measured ones, and within 25% four times in five, though small ones can be far off."}, "notes": ["The gradients are for atoms at rest. Vzz is the tensor's principal value of largest size. A coupling is the size of eQVzz/h, for the isotope's tabulated quadrupole moment Q (Stone, IAEA, INDC(NDS)-0833, 2021).", "Spin–orbit coupling is left out, which can move the gradients at and beside Hf. In our tests it moved some heavy elements' by next to nothing, and Bi's in Bi₂Se₃ by over half."], "caution": "Some of these results are doubtful; see the notes after them.", "structure": {"cell": {"a": 6.625, "c": 5.209}, "sites": [["Hf", "8m", 0.1583, 0.3482, 0], ["Ga", "2a", 0, 0, 0.25], ["Si", "2c", 0.5, 0.5, 0.25]], "relaxed_in": "r²SCAN", "starting_structure": "a calculated one from the Alexandria database"}, "values": {"sites": {"Hf": {"Vzz_1e21_V_per_m2": -7.76, "asymmetry": 0.87, "isotope": "177Hf", "quadrupole_coupling_size_MHz": 632, "highest_NQR_line_MHz": 124}, "Ga": {"Vzz_1e21_V_per_m2": 7.1, "asymmetry": 0.0, "Vzz_axis": "along c (towards a neighbouring Ga)", "isotope": "69Ga", "quadrupole_coupling_size_MHz": 29.4, "highest_NQR_line_MHz": 14.7}, "Si": {"Vzz_1e21_V_per_m2": 4.52, "asymmetry": 0.0}}}, "ground_state": {"method": "r²SCAN", "program": "dft", "energy_above_hull_meV_per_atom": 0, "magnetic_order": "none"}, "notes_on_the_results": {"notes": ["By Löwdin's projections, Ga's p orbital along the axis of Vzz holds 0.73 electrons, and the two across it 0.97 each on average. These counts move charge from anions to cations, so they compare only between sites with like neighbours, and to about 0.03 electron. In our tests such counts followed large changes of a gradient, but not always those of about 10%.", "At Hf and Si, a coarser mesh of k-points may change the gradient by up to a quarter, or by 0.04 × 10²¹ V/m² where it is small.", "Where the asymmetry is near 1, Vzz's sign and axis say little."]}, "run_times": {"this_property": ["r²SCAN single point with electric field gradients (12 atoms, 784 k-points): 15 s on 16 vCPUs (AMD EPYC).", "r²SCAN single point with electric field gradients (12 atoms, 384 k-points): 23 s on 4 vCPUs (AMD EPYC).", "r²SCAN single point (12 atoms, 384 k-points): 43 s on 4 vCPUs (AMD EPYC).", "Together these used 8.4 vCPU-minutes."]}}